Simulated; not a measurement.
{"formula": "GdAgOSe", "space_group": "P4bm", "property": "magnetic ground state among collinear orders", "method": {"name": "r²SCAN", "program": "dft", "known_error": "On compounds whose moments are Gd's in our tests, it told rightly whether a magnet has a net moment or is an antiferromagnet in 74 of 88, and gave a net moment to 14 of the 68 antiferromagnets. Its competing phases and elements may have used any of our builds. Put on one zero, their energies agreed within 0.13 meV per atom in nine of ten, but about one magnetic run in fifty ended in another state."}, "notes": ["The moments are spins alone, and a site's is that within a sphere whose radius is about 0.4 of its atom's shortest bond.", "A label such as Gd2 counts that element's sites, in the structure's order.", "The gap in r²SCAN is typically 20 to 30% too narrow, by our tests."], "caution": "Some of these results are doubtful; see the notes after them.", "structure": {"cell": {"a": 5.6, "c": 9.557}, "sites": [["Ag", "4c", 0.1892, 0.6892, 0], ["Gd", "2a", 0, 0, 0.3898], ["Gd", "2b", 0.5, 0, 0.6276], ["O", "4c", 0.2495, 0.7495, 0.5109], ["Se", "2a", 0, 0, 0.8045], ["Se", "2b", 0.5, 0, 0.2241]], "relaxed_in": "r²SCAN", "starting_structure": "a calculated one from the Open Quantum Materials Database"}, "values": {"magnetic_order": "ferrimagnetic", "kind_of_order_is_decided_in_this_method": true, "net_moment_μB_per_formula_unit": 0.0, "site_moments_μB": {"Gd2": 6.85, "Gd1": -6.86}, "list_of_orders": [{"order": "the ground state's order (spins opposed in all of the Gd1–Gd2 pairs at 3.61 Å, none of the Gd2–Gd2 pairs at 3.96 Å and all of the Gd1–Gd2 pairs at 7.80 Å)", "energy_meV_per_magnetic_atom": -4.6}, {"order": "spins opposed in all of the Gd1–Gd2 pairs at 3.61 Å, none of the Gd2–Gd2 pairs at 3.96 Å and none of the Gd1–Gd2 pairs at 7.80 Å", "energy_meV_per_magnetic_atom": -4.6}, {"order": "spins opposed in 3/4 of the Gd1–Gd2 pairs at 3.61 Å, half of the Gd2–Gd2 pairs at 3.96 Å and 3/4 of the Gd1–Gd2 pairs at 7.80 Å", "energy_meV_per_magnetic_atom": -4.4}, {"order": "parallel spins", "energy_meV_per_magnetic_atom": 0}]}, "ground_state": {"method": "r²SCAN", "program": "dft", "energy_above_hull_meV_per_atom": 1}, "notes_on_the_results": {"notes": ["By their coarse meshes of k-points, the list's energies can be several meV off.", "The crystal's relaxation began in space group Pba2 with 16 atoms in the primitive cell, and ended within 0.03 Å of the higher symmetry of space group P4bm.", "Its opposed Gd moments are equal, as in an antiferromagnet, and it counts as ferrimagnetic only because no symmetry relates their sites. Spins are opposed in all of the Gd1–Gd2 pairs at 3.61 Å and in none of the Gd1–Gd1 pairs at 3.96 Å.", "This is the lowest state found from 12 collinear starts. The list's distances and energies, per Gd, are from rougher runs with fewer k-points, on the structure relaxed from parallel spins. With the two compared states relaxed and with the full k-points, this state lies 4.6 meV per Gd below parallel spins. The list leaves out further states, from −4.4 up."]}}